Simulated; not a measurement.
{"formula": "Hg2ZnTe3", "space_group": "Cc", "property": "point defect", "of": {"defect": "Hg vacancy", "site": ["Hg", "4a", 0, 0.0847, 0]}, "method": {"name": "HSE06 supercell at one k-point, with the atoms held where r²SCAN+rVV10 left them after a search in PBEsol, and corrected for its size", "program": "VASP 6.6.1, with our DFT code for the band gap and the permittivities, and pydefect 0.10.1 for the correction", "known_error": "This sort of defect wasn't checked systematically, but donors' levels deeper than 0.1 eV were 0.3 eV from measured ones on average, and anion vacancies' 0.5 eV."}, "notes": ["Charges from +2 to −2 were calculated, in a supercell of 48 atoms whose images lie 11.9 Å apart. There, at one mean-value k-point, away from Γ, VASP relaxed 31 defect structures with PBEsol, and then, with r²SCAN+rVV10, the best at each charge that the defect held. A relaxation stops, often at its first step in the second functional, once it is predicted to gain under 4 meV more in the first or 8 meV in the second, and that gain is counted. One that runs out of steps may have up to 50 meV left. The size correction (after Kumagai and Oba) uses a static permittivity of 16.3 to 16.6 by axis, from our DFT code's perturbation theory with r²SCAN. That functional gives this crystal a direct gap of only 0.23 eV, so the permittivity is a rough one, from a coarse k-mesh that avoids the points of high symmetry. Of two sites it is on the one that is lowest at a charge of −2, by 0.00 eV in PBEsol. Its other charges were started only there, and on another site its levels may differ.", "At a charge of 0 or above, the vacancy's holes can bond the anions around it in many ways. So further starting structures brought those anions together, or moved one towards the empty site. The most promising new structures, if any, were also relaxed in r²SCAN+rVV10, and count where it finds them clearly lower. A still lower one isn't ruled out.", "The remaining notes are on the crystal's structure and ground state.", "With spin–orbit coupling a gap in r²SCAN+rVV10 is usually too narrow, so it needn't be nearer the real one than the gap without."], "caution": "The crystal's structure or ground state is in some doubt; see the notes after the results.", "values": {"host_band_gap_eV": 0.66, "stable_charges": [0, -2], "transition_levels": [{"charges": "0/-2", "above_valence_band_eV": 0.21, "below_conduction_band_eV": 0.45}]}, "structure": {"cell": {"a": 7.79, "b": 13.539, "c": 7.785, "beta": 109.25}, "sites": [["Hg", "4a", 0, 0.0847, 0], ["Hg", "4a", 0.0037, 0.2551, 0.4996], ["Zn", "4a", 0.0009, 0.42, 0.9984], ["Te", "4a", 0.1163, 0.4261, 0.3588], ["Te", "4a", 0.1212, 0.2603, 0.8824], ["Te", "4a", 0.1428, 0.0846, 0.3833]], "relaxed_in": "r²SCAN+rVV10", "starting_structure": "a calculated one from the Alexandria database"}, "ground_state": {"method": "r²SCAN+rVV10", "program": "our DFT code", "energy_above_hull_meV_per_atom": 5, "magnetic_order": "none"}, "notes_on_the_results": {"notes": ["VASP then ran HSE06 on two of the defect's structures and on the perfect cell, with the atoms held. Those are the states that were stable in r²SCAN or might become so, and the hybrid hasn't tested any other charge. The valence-band top is the perfect cell's highest level, moved by r²SCAN's step from its k-point to the true top, and the gap of 0.7 eV is HSE06's by our DFT code. Spin–orbit coupling is left out, and may narrow that gap by up to a few tenths of an eV.", "As the Fermi level rises through the gap, the defect's charge goes from 0 to −2. (0/−2) lies 0.21 eV above the valence-band top and 0.45 eV below the conduction-band bottom. It takes more than one electron at once (negative U), and there the charge −1 lies 0.15 eV higher by a hydrogen-like estimate. No positive state was found to be stable in the gap.", "Counting from the valence-band top, the study from r²SCAN+rVV10's energies, in the same gap, has (0/−2) at 0.10 eV.", "At a charge of −2, its 4 nearest Te (at first 2.82 Å away) move by 0.2 to 0.4 Å inwards. At a charge of 0, its 4 nearest Te (at first 2.82 Å away) move by 0.2 to 0.8 Å inwards, and two Te have formed a bond of 2.86 Å.", "The remaining notes are on the crystal's structure and ground state.", "In r²SCAN+rVV10, a gap as narrow as this crystal's is often half the real one, or less."]}, "run_times": {"this_property": ["Our DFT code, r²SCAN single point, 2 runs (12 atoms): 32 s (3×3×3 k-mesh) and 72 s (108 k-points) on 4 vCPUs (Intel Xeon).", "Our DFT code, r²SCAN single point with band energies, 4 runs (12 atoms): from 21 s (60 k-points, bands at 4 k-points) to 75 s (4×4×4 k-mesh, bands at 94 k-points) on 4 vCPUs, summing to 2.6 min.", "Our DFT code, HSE06 single point (12 atoms, 36 k-points): 1.7 min on 16 vCPUs (AMD EPYC).", "Our DFT code, HSE06 single point with band energies (12 atoms, 36 k-points, bands at 5 k-points): 4.6 min on 16 vCPUs (Intel Xeon).", "Our DFT code, r²SCAN DFPT permittivity and Born charges with their ground state (12 atoms, 3×3×3 k-mesh): 14 min on 4 vCPUs (AMD EPYC 9R45).", "Our DFT code, r²SCAN DFPT Γ-point phonons with their ground state (12 atoms, 3×3×3 k-mesh): 3.7 min on one H100 GPU.", "pydefect, finite-size charge corrections, 21 runs: 1 to 4 s each on 4 vCPUs (AMD EPYC), summing to 47 s.", "Its runs, timed or not, include those on the perfect crystal, and the semilocal search for the defect's structures."]}}